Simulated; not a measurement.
{"formula": "WSe2", "space_group": "P6_3/mmc", "property": "point defect", "of": {"defect": "N on Se's site"}, "method": {"name": "r²SCAN+rVV10 supercell at one k-point, searched from several starting structures in PBEsol, corrected for its size, and set against HSE06's band edges, with the energies of the states that are stable or nearly so from a larger supercell of 114 atoms", "program": "VASP 6.6.1, with our DFT code for the band edges and the permittivity, and pydefect 0.10.1 for the correction", "known_error": "Twenty-four acceptors' levels were 0.26 eV from measured ones on average, and mostly too deep; formation energies were 0.5 eV off for Schottky and Frenkel pairs, nearly all in halides, and a like calculation of neutral oxygen vacancies was 0.8 eV off; those tests had no larger supercell, with which 21 acceptors' error fell from 0.22 to 0.16 eV."}, "notes": ["Charges from +1 to −1 were calculated, in a supercell of 54 atoms whose images lie 9.9 Å apart. There, at one mean-value k-point, away from Γ, VASP relaxed nine defect structures with PBEsol, and then, with r²SCAN+rVV10, the best at each charge that the defect held. A relaxation stops, often at its first step in the second functional, once it is predicted to gain under 4 meV more in the first or 8 meV in the second, and that gain is counted. One that runs out of steps may have up to 50 meV left. The size correction (after Kumagai and Oba) uses a static permittivity of 6.4 to 14.6 by axis.", "N₂ is taken as no richer than at 1000 K and 1 bar, and all else is at 0 K.", "Only the nearest neighbours are listed, so longer bonds may be left out.", "The remaining notes are on the crystal's structure and ground state.", "The gap in r²SCAN+rVV10 is typically 20 to 30% too narrow, by our tests."], "caution": "Some of these results are doubtful; see the notes after them.", "values": {"host_band_gap_eV": 1.5, "stable_charges": [0, -1], "transition_levels": [{"charges": "0/-1", "above_valence_band_eV": 0.28, "below_conduction_band_eV": 1.22}], "formation_energy_with_fermi_level_at_valence_band_top_eV": {"0": 1.45, "-1": 1.74}, "formation_energy_with_fermi_level_in_mid_gap_eV": 0.99, "growth_for_these_energies": {"favours_the_defect": "most", "chemical_potentials_from_elements_at_0_K_eV": {"N": -1.03, "Se": -0.9}, "in_equilibrium_with": ["N₂ gas at 1000 K and 1 bar", "solid WN from OQMD"]}, "unpaired_electrons": {"0": 1, "-1": 0}}, "structure": {"cell": {"a": 3.3, "c": 13.149}, "sites": [["W", "2c", "1/3", "2/3", 0.25], ["Se", "4f", "1/3", "2/3", 0.6233]], "relaxed_in": "r²SCAN+rVV10", "starting_structure": "a measured one from the Crystallography Open Database"}, "ground_state": {"method": "r²SCAN+rVV10", "program": "our DFT code", "energy_above_hull_meV_per_atom": 0, "magnetic_order": "none"}, "notes_on_the_results": {"notes": ["Aligned by the mean electrostatic potential, HSE06's valence-band top lies 0.18 eV below r²SCAN+rVV10's, and its conduction-band bottom 0.20 eV above r²SCAN+rVV10's, whose gap is 1.12 eV with the supercell's settings. These values leave out spin–orbit coupling, which narrows the ground state's gap by 0.08 eV. Unless it is said below, a deep level stays put while those edges move, so its depth changes by that edge's shift.", "With r²SCAN+rVV10, VASP also relaxed the states that are stable or nearly so in a larger supercell, of 114 atoms whose images lie 14.4 Å apart, and corrected them likewise. That changed their energies by +0.03 eV at 0 and −0.09 eV at −1. The results include those changes, while the structures, the relaxation that follows a capture and any other state's energy are the first cell's. Counting from the valence-band top, the first cell alone gave (0/−1) at 0.40 eV. A still larger cell might move (0/−1) by up to as much again, either way.", "At a charge of 0 the hole has a wide orbital made of the band's own states, so that hole's energy is counted from the valence-band top, and moves with it from r²SCAN to HSE06.", "At a charge of −1, it has 3 W at 2.02 Å, where Se had 3 W at 2.53 Å, and lies 0.7 Å off the site. At a charge of 0, with one unpaired electron and 63% of the atoms' spin on three W and one N, it has 3 W at 2.01 Å, where Se had 3 W at 2.53 Å, and lies 0.7 Å off the site.", "The following capture's numbers are only for information, and aren't settled, since a carrier has a wide orbital, which so small a cell confines. At a charge of 0 the defect can capture an electron from the conduction-band bottom, which frees 1.22 eV. The atoms then move, by 0.6 amu^½ Å in mass-weighted distance, and give 0.04 eV to phonons, so the emission peaks at 1.18 eV. They relax too little within the cell for the phonons' energy to be told from noise, but by a classical estimate the band is 0.11 eV wide at half its height at 300 K. As it came, that energy is 45 meV, for a Huang–Rhys factor of 0.9, which is only for information. The two states' parabolas cross 8.8 eV up, which is the classical barrier to capture without light. Any error in HSE06's gap passes into these energies.", "These further numbers aren't settled. At a charge of 0 the search for a trapped hole found one that is bound by 0.58 eV, but only 15% of it lies on its leading atom. The distortion that traps the hole costs 0.08 eV, so that its light would peak at 0.85 eV."]}, "run_times": {"this_property": ["Our DFT code, r²SCAN single point, 2 runs (6 atoms): 4 s (363 k-points) and 6 s (98 k-points) on 4 vCPUs.", "Our DFT code, r²SCAN single point with band energies, 3 runs (6 atoms): from 4 s (98 k-points, bands at 27 k-points) to 15 s (243 k-points, bands at 4 k-points) on 4 vCPUs, summing to 28 s.", "Our DFT code, HSE06 single point with band energies (6 atoms, 128 k-points, bands at 3 k-points): 21 s on 16 vCPUs (AMD EPYC).", "Our DFT code, r²SCAN DFPT Γ-point phonons, permittivity and Born charges with their ground state (6 atoms, 128 k-points, 128-point k-mesh for the density and further k-points of its own for the field's response): 44 s on 4 vCPUs (AMD EPYC 9R45).", "pydefect, finite-size charge corrections, 16 runs: 2 to 3 s each on 4 vCPUs, summing to 33 s.", "Its runs, timed or not, include those on the perfect crystal, and any on an element, but not those behind its hull of competing phases."]}}